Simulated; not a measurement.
{"formula": "SrZnO2", "space_group": "P3_121", "property": "spin–orbit splittings at the band edges", "method": {"name": "r²SCAN with spin–orbit coupling", "program": "dft", "known_error": "In our tests on 11 semiconductors with no atom heavier than tellurium, r²SCAN's split-off energies were typically 5% under the measured ones (in Carrier and Wei, arXiv:cond-mat/0403409), while its gaps are usually too narrow, and its spin splittings have had only one test against measurement (Sakano et al., arXiv:1205.3005)."}, "notes": ["The bands, and so the gap, were made self-consistent with spin–orbit coupling, with no atom moved.", "Coordinates of k are in the reciprocal axes of the conventional cell.", "The remaining notes are on the crystal's structure and ground state.", "The gap in r²SCAN is typically 20 to 30% too narrow, by our tests."], "values": {"r²SCAN_gap_without_the_coupling_eV": 2.74, "r²SCAN_gap_with_the_coupling_eV": 2.73, "valence_top_at": "near k = (0, 0, 0.08)", "conduction_bottom_at": "Γ", "valence_spin_splitting_meV": 25, "valence_spin_splitting_coefficient_α_eV_Å": 0.22, "conduction_spin_splitting_meV": 0, "conduction_spin_splitting_coefficient_α_eV_Å": "under 0.05"}, "measured": ["Measured on SrZnO2 (Pnma): band gap 3.95 eV (nanostructure, optical absorption edge)."], "structure": {"cell": {"a": 5.681, "c": 6.517}, "sites": [["Sr", "3a", 0.3485, 0, "1/3"], ["Zn", "3b", 0.4061, 0, "5/6"], ["O", "6c", 0.0986, 0.6866, 0.9464]], "relaxed_in": "r²SCAN", "starting_structure": "a calculated one from the Alexandria database"}, "ground_state": {"method": "r²SCAN", "program": "dft", "energy_above_hull_meV_per_atom": 27, "magnetic_order": "none"}, "notes_on_the_results": {"notes": ["Without the coupling, neither edge is a threefold level that lies clear of the other bands, so no split-off energy is given.", "Spins at the valence edge: the band's two branches lie 25 meV apart. The edge lies 0.080 Å⁻¹ from Γ, where time reversal makes them meet, and 11 meV higher than the band there. Near Γ they part by 2αk, with a linear coefficient α of 0.22 eV Å along [0 0 1] and next to nothing across it. The spins keep mostly to one axis, along [0 0 1]. Their component along it makes up 100% of their squared length, with each direction of k weighted by its splitting squared. By the same measure, Rashba's pattern makes up 0%. But the spin–orbit field that splits the branches keeps less to one axis than the spins do, since they follow it more fully along some axes than along others. The field's share, which is the largest α² over the sum of α² along α's three principal axes, is 95%, and counts as the overall share.", "Spins at the conduction edge: the band's two branches lie within 1 meV of each other. Near Γ they have no splitting that is linear in k, or one with a coefficient under 0.05 eV Å.", "The remaining notes are on the crystal's structure and ground state.", "The crystal lies 27 meV per atom above another structure of this formula, a measured one (COD 1540012) in space group Pnma."]}, "run_times": {"this_property": ["r²SCAN+SOC single point with band energies (12 atoms, 4×4×4 k-mesh, with a search for the band edges over many further k-points): 16 s on 16 vCPUs (AMD EPYC)."]}}